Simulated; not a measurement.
{"formula": "K2P2O5F2", "space_group": "C2/c", "property": "refractive index and optical absorption", "method": {"name": "r²SCAN by independent particles, moved to HSE06's gap, without excitons, local fields, phonons or spin–orbit coupling", "program": "dft", "known_error": "In our tests on 54 crystals with direct gaps over 1.2 eV, it missed the refractive index measured below the gap by 3% on average, while Abbe numbers were about a quarter too high, and absorption near the edge was often only half the measured."}, "notes": ["The onsets share the error of HSE06's gap. In our tests on 19 crystals other than halides to which it gave over 6 eV, HSE06 missed the measured gap, mostly an edge of absorption, by 0.65 eV on average, and was usually too narrow.", "The remaining notes are on the crystal's structure and ground state.", "The gap in r²SCAN is typically 20 to 30% too narrow, by our tests."], "structure": {"cell": {"a": 12.594, "b": 7.552, "c": 7.229, "beta": 91.77}, "sites": [["K", "8f", 0.1406, 0.1357, 0.3666], ["P", "8f", 0.098, 0.3026, 0.8596], ["O", "4e", 0, 0.604, 0.25], ["O", "8f", 0.0609, 0.2005, 0.0205], ["O", "8f", 0.1707, 0.2164, 0.7291], ["F", "8f", 0.1527, 0.4782, 0.9315]], "relaxed_in": "r²SCAN", "starting_structure": "a measured one from the Crystallography Open Database"}, "values": {"refractive_index_at_long_wavelengths": 1.47, "electronic_permittivity": 2.17, "refractive_index_at_589_nm": 1.48, "refractive_index_at_589_nm_by_polarisation": {"at 36° from a": 1.47, "along b": 1.47, "at 34° from c": 1.51}, "birefringence_at_long_wavelengths": 0.039, "birefringence_at_589_nm": 0.04, "abbe_number": 89, "onset_of_direct_absorption_at_1_per_μm_eV": 8.11, "onset_above_band_gap_eV": 1.01, "onset_of_direct_absorption_at_10_per_μm_eV": 9.14, "direct_absorption_at_589_nm_per_μm": 0, "efficiency_of_an_ideal_solar_cell_0.5_μm_thick_by_direct_absorption_percent": 0.0}, "ground_state": {"method": "r²SCAN", "program": "dft", "energy_above_hull_meV_per_atom": 0, "magnetic_order": "none"}, "notes_on_the_results": {"notes": ["Every transition is moved up by 1.15 eV, which makes the least direct gap 7.17 eV, as in HSE06. The band gap in HSE06 is 7.10 eV, and without phonons nothing is absorbed between the two.", "The transition across r²SCAN's least direct gap, at Γ, is weak: its Kane energy 2|p|²/m is 0.21 eV, as a mean over polarisations. The first transition at that point whose mean Kane energy is 1 eV or more lies 1.28 eV higher.", "Direct absorption that is under 1 per μm, but can still matter in a thick piece, begins at the least direct gap of 7.17 eV.", "Some polarisation reaches 1 per μm at 7.45 eV, and at 8.57 eV all of them do, a spread of 1.12 eV. The first polarisation lies at 27° from c and the last along b, 90° apart.", "Up to 14 eV, the mean ε₂, smoothed, has peaks of 1.6 at 10.4 eV and 2.5 at 12.2 eV."]}, "run_times": {"this_property": ["HSE06 single point with band energies (22 atoms, 18 k-points, bands at 4 k-points): 30 s on 16 vCPUs (AMD EPYC).", "r²SCAN single point with independent-particle optics, 2 runs (22 atoms, 50 k-points): 28 s (1 k-point for the optics, 48 empty bands) and 8.3 min (77 empty bands) on 4 vCPUs (AMD EPYC).", "Together these used 43 vCPU-minutes."]}}